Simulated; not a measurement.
{"formula": "Hf4GeC2Bi", "space_group": "P-6m2", "property": "orbital make-up of the electronic states", "method": {"name": "r²SCAN, with Löwdin's projections of the states", "program": "our DFT code", "known_error": "In our tests on 61 crystals, our DFT code and VASP agreed within 0.05 eV on a centre and 1 point on a share nine times in ten, but another choice of orbitals often changes a share by 10 to 60% of itself, and typically moves a centre by 0.1 eV, or by 0.3 for an early metal's d and 0.7 for a metal's p."}, "notes": ["Our DFT code projects the states on free atoms' orbitals, made orthogonal by Löwdin's method, and our own script averages over energy, so counts and shares are approximate.", "A shell's centre is the mean energy of the middle 80% of its filled states, over all its element's atoms, and its marks are the means around their 10% and 90% points. Its count includes its share of the bonds, so a formally empty shell has one too.", "Energies are from the Fermi level, and states are counted down to −17 eV. A shell may have gaps between its marks, so its centre is a mean and needn't be a level. Weight in a distant band can pull a mark far out, and the centre too.", "Densities of states are of both spins, and are converged to about 5%, except beside narrow peaks and in dips. Those at the Fermi level are averaged over about 0.1 eV, so beside a steep edge they take in its tail.", "The rest of the states lies in shells that aren't named, such as most elements' outer s, or in no orbital, as between the atoms. Most metals' empty p shells aren't projected on, so their neighbours' counts and shares take in part of that weight.", "These states are calculated without spin–orbit coupling, which would split Bi 6p and Hf 5d."], "values": {"filled_shells": {"Hf 5d": {"electrons_per_atom": 3.0, "centre_eV": null, "lower_mark_eV": null, "upper_mark_eV": -0.6}, "Ge 4s": {"electrons_per_atom": 1.4, "centre_eV": -8.76, "lower_mark_eV": -10.3, "upper_mark_eV": -5.2}, "Ge 4p": {"electrons_per_atom": 2.9, "centre_eV": -2.87, "lower_mark_eV": -6.1, "upper_mark_eV": -1.1}, "C 2p": {"electrons_per_atom": 3.3, "centre_eV": -3.9, "lower_mark_eV": -5.6, "upper_mark_eV": -2.9}, "Bi 6s": {"electrons_per_atom": 1.7, "centre_eV": -11.89, "lower_mark_eV": -13.8, "upper_mark_eV": -7.1}, "Bi 6p": {"electrons_per_atom": 3.4, "centre_eV": -3.94, "lower_mark_eV": null, "upper_mark_eV": -1.2}}, "states_at_the_fermi_level_per_eV_per_atom": 0.4, "mean_states_per_eV_per_atom_in_ranges_from_the_fermi_level": {"−1.5 to 0 eV": 0.31, "−0.3 to 0 eV": 0.43, "0 to 0.3 eV": 0.4, "0 to 1.5 eV": 0.47}, "shares_at_the_fermi_level_percent": {"Hf 5d": 63, "Bi 6p": 13, "Ge 4p": 12, "C 2p": 4, "Bi 6s": 1, "Ge 4s": 1, "the rest": 5}, "states_at_the_fermi_level_per_eV_per_atom_of_its_element": {"Hf 5d": 0.5, "Ge 4s": 0.027, "Ge 4p": 0.39, "C 2p": 0.069, "Bi 6s": 0.045, "Bi 6p": 0.4}}, "structure": {"cell": {"a": 3.364, "c": 13.862}, "sites": [["Hf", "2g", 0, 0, 0.3253], ["Hf", "2h", "1/3", "2/3", 0.1505], ["Ge", "1a", 0, 0, 0], ["C", "2i", "2/3", "1/3", 0.2393], ["Bi", "1d", "1/3", "2/3", 0.5]], "relaxed_in": "r²SCAN", "starting_structure": "a calculated one from the Open Quantum Materials Database"}, "ground_state": {"method": "r²SCAN", "program": "our DFT code", "energy_above_hull_meV_per_atom": 90, "magnetic_order": "none"}, "notes_on_the_results": {"notes": ["Part of Hf 5d lies far down, among the s bands, which pull its lower mark down to −9.1 eV, and can pull its centre too, which comes out at −3.34 eV, so neither is given as a value.", "Part of Bi 6p lies far down, among the s bands, which pull its lower mark down to −7.3 eV, so that isn't given as a value.", "Within 1.5 eV of the Fermi level the density of states, per eV and atom and averaged over about 0.1 eV, is highest (0.67) at +1.25 eV. Within 1.5 eV of the Fermi level it is lowest (0.22) at −1.10 eV."]}, "run_times": {"this_property": ["Our DFT code, r²SCAN single point with density of states (8 atoms, 432 k-points, 2,420-point k-mesh for the density of states): 89 s on 4 vCPUs (AMD EPYC)."]}}